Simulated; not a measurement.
{"formula": "Fe3O4", "space_group": "Fd-3m", "property": "the optical frequencies, with the atoms that move in each", "method": {"name": "lattice dynamics at Γ, starting from the crystal as relaxed in optB88-vdW", "program": "VASP 6.6.1", "run_in": "optB88-vdW", "as_run": ["VASP calculated the vibrations at Γ from displacements in optB88-vdW, for the relaxed crystal, in its magnetic order."], "in_general": "The harmonic frequencies at the zone centre of the primitive cell are calculated in the ground state's own method and magnetic order, for a metal or an insulator. They leave out the longitudinal shift, anharmonicity and the rest of the zone, so they can't show that a crystal is stable. Against 15 or more crystals' measurements, r²SCAN's and HSE06's highest frequency was typically 2 or 3% off, more if soft. Our DFT code gives the force constants, or VASP the forces on displaced atoms, from which our own scripts take them. The scripts impose the crystal's symmetry and the acoustic sum rule, and find the modes.", "caveats": ["The ground state's runs didn't search the filling of the open d or f shell, so a state of lower energy, perhaps with a gap, may have been missed."]}, "notes": ["VASP calculated the vibrations at Γ from displacements in optB88-vdW, for the relaxed crystal, in its magnetic order."], "structure": {"origin_choice": 2, "cell": {"a": 8.358}, "sites": [["Fe", "8a", 0.125, 0.125, 0.125], ["Fe", "16d", 0.5, 0.5, 0.5], ["O", "32e", 0.2546, 0.2546, 0.2546]], "relaxed_in": "optB88-vdW", "starting_structure": "a measured one from the Crystallography Open Database"}, "values": {"lowest_optical_vibration_at_Γ_in_cm⁻¹": 137, "highest_vibration_at_Γ_without_the_longitudinal_shift_in_cm⁻¹": 611}, "notes_on_the_results": {"notes": ["Optical vibrations at Γ in cm⁻¹, each with the element that has the largest share of its kinetic energy: 137 (×3, 92% Fe), 163 (×3, 88% Fe), 178 (×2, 99% Fe), 199 (×3, 78% Fe), 265 (×2, 100% O), 272 (×3, 100% O), 293 (97% Fe), 321 (×3, 73% O), 327 (×3, 99% Fe), 351 (×3, 92% O), 405 (×3, 91% O), 426 (×2, 99% O), 532 (×3, 88% O), 547 (×3, 86% O), 599 (100% O), 611 (97% O).", "Each element's frequency in cm⁻¹, if one of its atoms moved in every primitive cell, all in step, with the other atoms held, as a root mean square over sites and directions: Fe 245 and O 409. The root mean square of all the frequencies at Γ, with the three acoustic ones as zero, is 348 cm⁻¹."]}, "run_times": {"this_calculation": ["VASP, optB88-vdW forces in one displaced cell for Γ phonons, 4 runs (14 atoms, 9×9×9 k-mesh, spin-polarised): 13 to 37 min each on 16 vCPUs, summing to 93 min."]}}